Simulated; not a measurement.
{"property": "core-level binding energies and their shifts (XPS)", "surface": "bare NiSi(010), in the setting Pnma, whose b is the shortest axis", "species": "GaEt3 (triethylgallium), adsorbed whole. Its Ga is bonded to 2 Ni of the surface; 1 of its C is bonded to 1 Ni of the surface.", "structure_from": "r²SCAN+rVV10 in our DFT code relaxed it, after a search with a learned potential. It's the lowest structure found in which the adsorbate stays whole, but the search also met a lower product of a reaction. In that functional it lies at -1.59 eV from the clean slab and the free adsorbate.", "series": ["Core levels after adsorption of compounds of Ga on bare NiSi(010), in the setting Pnma, whose b is the shortest axis, changing the ligands", "Core levels after adsorption of GaEt3 on bare silicides and aluminides, changing the compound"], "slab": "The slab was cut from the bulk crystal, with 5 atomic layers. The lowest 2 are held at the bulk's places. Here its cell has 40 Ni, 40 Si, Ga, 6 C and 15 H in all, on 1.13 nm², which makes 0.89 of the added species per nm². This five-layer slab takes a (1×2) distortion of up to 0.5 Å, which is calculated and not a measured one, and an adsorbate can change it. The clean face is metastable, as a rearranged form of a slab of 80 atoms lies about 0.1 eV lower in r²SCAN+rVV10.", "definition": "A binding energy is the energy that takes one electron out of that atom's core shell, with the other electrons relaxed and the nuclei held, as in the main line of an X-ray photoelectron spectrum (XPS). It counts from the Fermi level. For a shift from a gas, the clean face's work function is added. A shift is this line less the other, so that a positive one is a higher binding energy. Its initial-state part is the change in the depth of the shell's Kohn–Sham level without a hole, and its final-state part is the rest, which is negative where the hole is better screened. Satellites, multiplets and vibrations are left out.", "method": "Plane-wave PAW DFT in VASP 6.6.1, in r²SCAN, RPBE and PBEsol, all on that one structure, with a cutoff of 450 eV, real-space projectors, Gaussian smearing of 0.15 eV, a shifted 3×3 mesh, and the Coulomb kernel cut off across the vacuum. The PAW files are Ni, Si_GW, Ga_d, C and H. Each energy is the difference of two self-consistent total energies, with and without the hole (ΔSCF). The hole is spherical and has no spin, and the rest of the core is frozen. The runs have no spin. The electron goes to the Fermi level. Our own classical correction, for a charge and its mirror image with the calculated dipole, takes out the repulsion of the hole's periodic images. Charges are Bader's, from critic2, and count the hole's own. They're only a rough guide to a shift, since a hole makes its atom's basin swell, and the border between two atoms of one element moves easily. So a species' gain of Bader electrons overstates what the hole draws from the slab, most of all where its atom is bonded to the surface. A bond here is a distance within about 0.4 Å of the sum of two covalent radii.", "scale": "The calculation gives only differences, so each functional is made to match one measured line of each element, which no shift depends on: Ga 2p3/2 at 1116.4 eV from the Fermi level in gallium (as given by the X-Ray Data Booklet); C 1s at 290.84 eV in CH4 gas (as given by Wang and Chong, 2025); Ni 2p3/2 at 852.8 eV from the Fermi level in NiAl (as given by Hsu et al., 1988); Si 2p3/2 at 107.1 eV in SiH4 gas (our estimate from the 107.3 eV that Ozaki et al., 2016 give for Si 2p, which we take for the doublet's centre).", "known_errors": "Our lab check was on faces of metals, clean and with atoms or small molecules. r²SCAN missed 19 measured shifts of the substrate's own top atoms by 0.07 eV on average, or 20% of their mean size (RPBE by 0.06 eV and PBEsol by 0.06 eV), and by 0.1 at most, and had the right sign in 15 of the 15 of 0.2 eV or more. It missed 34 binding energies by 0.20 eV on average, or 0.05% (RPBE by 0.26 eV and PBEsol by 0.27 eV), and by 0.7 at most. In a change of those from one species or surface to another it missed by 0.29 eV, or 23% of the changes' mean size. That met our own marks. It had no case like this one, with such a species on this sort of substrate, so these values' errors may be larger. The scale of Ga and Ni is set in a metallic crystal, and carries over to other materials less well. On such scales r²SCAN's binding energies of gases were off from measurements by -0.1 to +0.1 eV for Sn, -1.2 to -0.3 eV for Ti, -1.1 to -0.3 eV for Cr, +0.3 to +0.4 eV for Fe and +0.2 to +0.9 eV for Co (at most 0.3%), and no other element was tested. A distance between such a line and another element's has that error too, and shifts between like compounds should be surer. On the molecules by which we chose the PAW files, r²SCAN's shifts differed on average from those of all-electron PySCF, whose whole core relaxes, by 0.04 eV for Ga (2%; 4 molecules; 0.29 eV in the final-state part alone), 0.05 eV for C (1%; 10 molecules; 0.03 eV in the final-state part alone), 0.08 eV for Ni (8%; 3 molecules; 0.23 eV in the final-state part alone) and 0.18 eV for Si (7%; 6 molecules; 0.11 eV in the final-state part alone). In tests on Al, Cu or Ru, a line moved by 0.02 eV on average and 0.07 at most with the holes twice as far apart, at the same coverage (6 holes, in PBEsol); by 0.01 eV on average and 0.02 at most with a finer k-mesh (6 holes, in PBEsol); by 0.04 eV on average and 0.14 at most with a cutoff of 600 eV and exact projectors (6 holes, in r²SCAN). At the top of a tall species the holes' distance moved one by 0.11 eV. No thicker slab of a metal was tested. No shift of a surface species from a free molecule was checked against measurements, and such a one also has the error of the face's vacuum level. The lines are for this coverage, and include the field of the species in the other cells. In three PBEsol tests outside metals, a quarter of the coverage moved a line by 0.14 to 0.37 eV, or 14 to 27% of the species' change to the vacuum level. A line also depends on its structure: bonds 0.02 Å shorter moved one molecule's Hf 4f by 0.22 eV.", "doubts_on_the_structure": ["It counts as whole, but has 1 Ga–C bond stretched by over 18%, and so has gone part of the way to a reaction."], "substrate": {"about": "Its own lines are of a hole in a supercell of 96 atoms of the bulk crystal, at the slab's calculated lattice. The scales' crystals have lattices of their own, so even a pure metal's line can differ a little from the one that sets its scale.", "binding_energy_eV": {"Ni 2p3/2": {"r²SCAN": 853.74, "RPBE": 853.68, "PBEsol": 853.66}, "Si 2p3/2": {"r²SCAN": 99.57, "RPBE": 99.68, "PBEsol": 99.77}}, "clean_face's_work_function_eV": {"r²SCAN": 4.72, "RPBE": 4.54, "PBEsol": 4.73}, "work_function_with_the_species_in_r²SCAN_eV": 4.33}, "lines": [{"line": "Ga 2p3/2", "atom": "Ga1", "which_is": "Ga in GaEt3, bonded to 3 C, and to 2 Ni of the surface", "atoms_like_it_with_itself": 1, "bond_lengths_ang": {"C": [1.99, 2.02, 2.34], "surface Ni": [2.45, 2.56]}, "height_over_the_clean_face's_outermost_heavy_atom_ang": 2.2, "binding_energy_eV": {"r²SCAN": 1116.18, "RPBE": 1116.16, "PBEsol": 1116.13}, "shifts": [{"from": "free GaEt3's Ga bonded to 3 C", "eV": {"r²SCAN": -1.86, "RPBE": -1.91, "PBEsol": -1.8}, "initial-state_part_in_r²SCAN_eV": 0.72, "final-state_part_in_r²SCAN_eV": -2.58}], "in_r²SCAN": {"bader_charge_without_and_with_the_hole_e": [1.01, 1.07], "species'_gain_of_bader_electrons_with_the_hole": 0.79, "correction_for_the_hole's_images_already_included_eV": -0.02}}, {"line": "C 1s", "atom": "C2", "which_is": "C in GaEt3, bonded to 2 H, C and Ga, and to Ni of the surface", "atoms_like_it_with_itself": 1, "bond_lengths_ang": {"H": [1.1, 1.11], "C": [1.52], "Ga": [2.34], "surface Ni": [2.09]}, "height_over_the_clean_face's_outermost_heavy_atom_ang": 2.2, "binding_energy_eV": {"r²SCAN": 283.45, "RPBE": 283.52, "PBEsol": 283.62}, "shifts": [{"from": "free GaEt3's C bonded to 2 H, C and Ga", "eV": {"r²SCAN": -1.32, "RPBE": -1.39, "PBEsol": -1.26}, "initial-state_part_in_r²SCAN_eV": 1.22, "final-state_part_in_r²SCAN_eV": -2.54}], "in_r²SCAN": {"bader_charge_without_and_with_the_hole_e": [-0.31, -1.13], "species'_gain_of_bader_electrons_with_the_hole": 0.61, "correction_for_the_hole's_images_already_included_eV": -0.03}}, {"line": "C 1s", "atom": "C3", "which_is": "C in GaEt3, bonded to 2 H, C and Ga", "atoms_like_it_with_itself": 2, "bond_lengths_ang": {"H": [1.09, 1.1], "C": [1.52], "Ga": [1.99]}, "height_over_the_clean_face's_outermost_heavy_atom_ang": 3.4, "binding_energy_eV": {"r²SCAN": 283.38, "RPBE": 283.46, "PBEsol": 283.53}, "shifts": [{"from": "free GaEt3's C bonded to 2 H, C and Ga", "eV": {"r²SCAN": -1.38, "RPBE": -1.45, "PBEsol": -1.35}, "initial-state_part_in_r²SCAN_eV": 0.63, "final-state_part_in_r²SCAN_eV": -2.01}], "in_r²SCAN": {"bader_charge_without_and_with_the_hole_e": [-0.35, -1.14], "species'_gain_of_bader_electrons_with_the_hole": 0.52, "range_of_the_like_atoms'_initial-state_shifts_from_this_one_eV": [0.0, 0.13], "correction_for_the_hole's_images_already_included_eV": -0.1}}, {"line": "C 1s", "atom": "C4", "which_is": "C in GaEt3, bonded to 3 H and C", "atoms_like_it_with_itself": 3, "bond_lengths_ang": {"H": [1.09, 1.1, 1.1], "C": [1.52]}, "height_over_the_clean_face's_outermost_heavy_atom_ang": 3.0, "binding_energy_eV": {"r²SCAN": 284.12, "RPBE": 284.16, "PBEsol": 284.13}, "shifts": [{"from": "free GaEt3's C bonded to 3 H and C", "eV": {"r²SCAN": -1.48, "RPBE": -1.57, "PBEsol": -1.48}, "initial-state_part_in_r²SCAN_eV": 0.59, "final-state_part_in_r²SCAN_eV": -2.07}], "in_r²SCAN": {"bader_charge_without_and_with_the_hole_e": [0.04, -1.11], "species'_gain_of_bader_electrons_with_the_hole": 0.48, "range_of_the_like_atoms'_initial-state_shifts_from_this_one_eV": [-0.13, 0.26], "correction_for_the_hole's_images_already_included_eV": -0.07}}, {"line": "Ni 2p3/2", "atom": "Ni5", "which_is": "surface Ni bonded to 4 Si, and to C and Ga of the species", "atoms_like_it_with_itself": 1, "bond_lengths_ang": {"Si": [2.25, 2.33, 2.35, 2.4], "species C": [2.09], "species Ga": [2.45]}, "height_over_the_clean_face's_outermost_heavy_atom_ang": 0.4, "binding_energy_eV": {"r²SCAN": 853.21, "RPBE": 853.16, "PBEsol": 853.15}, "shifts": [{"from": "the substrate's own line", "eV": {"r²SCAN": -0.53, "RPBE": -0.52, "PBEsol": -0.51}, "initial-state_part_in_r²SCAN_eV": -0.51, "final-state_part_in_r²SCAN_eV": -0.02}], "in_r²SCAN": {"bader_charge_without_and_with_the_hole_e": [-0.31, 0.01], "correction_for_the_hole's_images_already_included_eV": 0.0}}, {"line": "Ni 2p3/2", "atom": "Ni6", "which_is": "surface Ni bonded to 5 Si, and to Ga of the species", "atoms_like_it_with_itself": 1, "bond_lengths_ang": {"Si": [2.26, 2.32, 2.33, 2.36, 2.61], "species Ga": [2.56]}, "height_over_the_clean_face's_outermost_heavy_atom_ang": -0.1, "binding_energy_eV": {"r²SCAN": 853.16, "RPBE": 853.12, "PBEsol": 853.12}, "shifts": [{"from": "the substrate's own line", "eV": {"r²SCAN": -0.58, "RPBE": -0.56, "PBEsol": -0.55}, "initial-state_part_in_r²SCAN_eV": -0.59, "final-state_part_in_r²SCAN_eV": 0.01}], "in_r²SCAN": {"bader_charge_without_and_with_the_hole_e": [-0.41, -0.04], "correction_for_the_hole's_images_already_included_eV": 0.0}}], "agreement_of_the_functionals": {"shifts_whose_sign_they_agree_on": 6, "shifts_whose_sign_they_disagree_on": 0, "their_mean_span": "0.08 eV, or 7% of the shifts' mean size"}, "clean_face's_top_atoms'_binding_energies_in_r²SCAN_eV": ["Ni bonded to 4 Si, 0.0 Å deep: 852.90", "Ni bonded to 5 Si, 0.1 Å deep: 852.82", "Ni bonded to 6 Si, 1.4 Å deep: 853.49", "Ni bonded to 6 Si, 2.0 Å deep: 853.55"], "structure": {"about": "In Å, with z along the outward normal. The atoms with lines are numbered, and the rest of the species and the slab's nearest atoms follow.", "cell_ang": [[10.179, 0.0, 0.0], [0.0, 11.095, 0.0], [0.0, 0.0, 22.0]], "atoms": ["Ga1 0.00 0.00 0.00", "C2 -2.25 0.66 0.07", "C3 -0.01 -1.60 1.19", "C4 -3.22 -0.26 0.80", "Ni5 -1.65 -0.02 -1.81", "Ni6 0.92 -0.64 -2.31", "C 1.37 -2.13 1.56", "H 1.29 -3.00 2.22", "H 1.94 -2.44 0.68", "H 1.96 -1.38 2.09", "H -0.55 -1.27 2.08", "H -0.62 -2.37 0.72", "C 2.52 1.42 0.57", "C 1.02 1.60 0.68", "H 2.82 1.28 -0.48", "H 3.09 2.30 0.92", "H 2.88 0.55 1.12", "H 0.72 1.68 1.74", "H 0.71 2.54 0.21", "H -4.06 -0.54 0.15", "H -2.75 -1.19 1.12", "H -3.64 0.22 1.69", "H -1.62 1.17 0.82", "H -2.77 1.52 -0.38", "Ni 3.43 0.13 -2.13", "Si -0.06 1.47 -2.36", "Si -0.77 -0.83 -3.81", "Si 2.72 -2.10 -2.19", "Si -2.42 -2.20 -2.22", "Si 1.98 1.02 -3.61", "Si -3.00 0.95 -3.55", "Ni -4.16 -0.62 -2.29", "Ni 1.00 -2.28 -4.18", "Si 0.21 -3.15 -2.22", "Si 5.14 1.55 -2.28", "Ni 0.90 -0.05 -5.39", "Ni -1.56 2.71 -3.59", "Si -2.50 4.33 -2.14", "Ni 3.54 2.67 -3.58", "Si 2.58 4.31 -2.17"]}, "run_times": ["the ground state of a slab in VASP, in PBEsol and then RPBE and then r²SCAN (102 atoms): 1,519 s on 16 vCPUs (AMD EPYC).", "a core hole of a slab in VASP, in PBEsol and then RPBE and then r²SCAN, 6 runs (102 atoms): 1,412 to 2,102 s each on 16 vCPUs (AMD EPYC, Intel Xeon)."]}